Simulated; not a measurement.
{"formula": "Dy2Ti2O7", "space_group": "Fd-3m", "property": "electronic permittivity and Born charges", "method": {"name": "HSE06 perturbation theory, with the ions held, on the structure from r²SCAN", "program": "our DFT code", "known_error": "In our tests of HSE06 on 19 crystals without moments, the electronic permittivity was typically 2% from the measured one, and at worst 35% too low, but no tested crystal had 4f in the core."}, "notes": ["The indices and the reflectance, at normal incidence, hold well below the gap and above the vibrations, and the polarisability is by Clausius and Mossotti's relation.", "Tensors have x along a and y in the plane of a and b, and a Born tensor is that of the atom at its site's listed position, with a row for each direction of the field. An element's sites are numbered in the structure's order.", "The structure's stability wasn't tested in HSE06.", "The remaining notes are on the crystal's structure and ground state.", "A real form can lie above another if it is made at high pressure or temperature. DFT can also misrank two forms, as r²SCAN puts rutile above anatase, and hcp Co above bcc.", "Dy is calculated as trivalent, with its 4f electrons held in the core, so their moment and levels are left out. Its PAW file is pslibrary's, regenerated with an added f projector that was set by agreement with VASP.", "The gap in r²SCAN is usually too narrow, but the 4f levels that are left out, above all Pr's and Tb's, can really lie inside a wide gap, and make the real one narrower still."], "structure": {"origin_choice": 2, "cell": {"a": 10.085}, "sites": [["Dy", "16c", 0, 0, 0], ["Ti", "16d", 0.5, 0.5, 0.5], ["O", "8a", 0.125, 0.125, 0.125], ["O", "48f", 0.4199, 0.125, 0.125]], "relaxed_in": "r²SCAN", "starting_structure": "a calculated one from the Materials Project"}, "values": {"electronic_permittivity": 4.9, "refractive_index": 2.21, "principal_refractive_indices": [2.213, 2.213, 2.213], "birefringence": 0.0, "reflectance_below_the_gap": 0.143, "electronic_polarisability_Å3_per_formula_unit": 17.3, "electronic_permittivity_tensor": [[4.9, 0, 0], [0, 4.9, 0], [0, 0, 4.9]], "born_charges_e": [{"site": "Dy", "mean": 3.97, "tensor": [[3.97, 0.03, 0.03], [0.03, 3.97, 0.03], [0.03, 0.03, 3.97]]}, {"site": "Ti", "mean": 6.22, "tensor": [[6.22, -0.14, -0.14], [-0.14, 6.22, -0.14], [-0.14, -0.14, 6.22]]}, {"site": "O1", "mean": -2.67}, {"site": "O2", "mean": -2.95, "tensor": [[-2.4, 0, 0], [0, -3.23, -1.4], [0, -1.4, -3.23]]}]}, "measured": ["Measured: electronic permittivity 5 (parameter of oscillator fit to infrared reflectivity)."], "ground_state": {"method": "r²SCAN", "program": "our DFT code", "energy_above_hull_meV_per_atom": 14, "magnetic_order_without_4f_moments": "none"}, "notes_on_the_results": {"notes": ["The remaining notes are on the crystal's structure and ground state.", "The crystal lies 14 meV per atom above another structure of this formula, one from the Materials Project in space group P2_1."]}, "run_times": {"this_property": ["Our DFT code, HSE06 single point (22 atoms, 2×2×2 k-mesh): 25 s on 16 vCPUs (AMD EPYC).", "Our DFT code, HSE06 DFPT permittivity and Born charges with their ground state (22 atoms, 2×2×2 k-mesh, 4×4×4 k-mesh for the field's response in a reduced basis, 2×2×2 k-mesh for the exact exchange in that response): 10 min on 16 vCPUs (AMD EPYC).", "Together these used 2.8 vCPU-hours."]}}